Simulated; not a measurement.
{"material": "amorphous Mo₇₂B₂₈", "nominal_atomic_percent": {"B": 28.0, "Mo": 72.0}, "how_its_cells_were_made": "The learned potential PET-MAD-S 1.6 cooled 6 melts of about 100 atoms (starting temperature 3700 to 4100 K) at 100 to 110 K/ps, with its pressure corrected to DFT's, to 45% of their starting temperature, and then to 300 K in a few ps. VASP, in r²SCAN at one k-point, without spin, then relaxed each glass's atoms and volume at 0 K. So fast a quench leaves more disorder than a real glass has, and the composition may really crystallise or unmix.", "cell": "Number 1 of 6. One cell's values scatter about the glass's.", "atoms_in_the_cell": {"B": 28, "Mo": 72}, "structure": {"method": "A learned potential's quench, relaxed in r²SCAN by VASP.", "cubic_cell_side_angstrom": 10.967, "positions_angstrom": {"B": [[1.19, 4.22, 4.11], [2.79, 3.81, 3.42], [0.11, 3.87, 8.42], [9.88, 6.63, 9.65], [9.07, 9.16, 1.48], [0.51, 1.61, 0.34], [6.34, 6.87, 0.9], [7.7, 2.28, 4.8], [0.89, 7.45, 1.6], [9.61, 3.33, 7.6], [8.71, 4.75, 1.3], [5.39, 5.63, 1.69], [2.93, 7.59, 8.66], [4.75, 2.5, 10.77], [9.19, 6.24, 4.74], [1.73, 8.7, 9.72], [0.29, 5.46, 9.44], [9.2, 10.16, 6.49], [2.37, 9.65, 5.31], [5.77, 4.18, 2.53], [5.6, 9.5, 3.88], [3.49, 3.39, 7.63], [5.8, 4.75, 9.19], [1.05, 8.67, 6.23], [6.86, 9.0, 8.21], [3.11, 2.16, 2.7], [4.78, 3.2, 6.42], [8.13, 7.67, 4.42]], "Mo": [[3.42, 1.35, 6.5], [1.05, 2.92, 2.14], [2.96, 4.4, 5.61], [10.64, 10.21, 8.14], [9.86, 8.16, 5.88], [4.92, 5.37, 7.31], [8.77, 4.11, 5.42], [9.11, 1.41, 6.37], [7.35, 6.34, 9.07], [4.25, 7.47, 1.4], [9.93, 1.83, 9.22], [1.82, 2.08, 4.66], [0.24, 3.58, 6.05], [6.47, 8.78, 10.44], [2.91, 7.29, 6.08], [4.03, 0.3, 3.79], [2.49, 9.75, 7.67], [6.85, 0.42, 3.94], [7.37, 5.82, 2.95], [7.48, 3.85, 7.94], [7.81, 0.13, 8.3], [9.85, 5.67, 7.5], [10.06, 4.59, 3.26], [7.83, 0.18, 1.63], [4.69, 6.57, 9.99], [3.71, 4.06, 1.39], [7.22, 9.38, 5.87], [6.22, 1.38, 6.23], [7.69, 3.04, 2.74], [1.21, 10.94, 10.02], [0.57, 6.11, 5.27], [3.29, 1.36, 9.2], [5.44, 1.92, 1.78], [8.88, 8.36, 8.47], [6.28, 4.45, 5.21], [0.98, 8.49, 3.91], [3.8, 9.39, 10.14], [7.56, 6.51, 6.39], [10.72, 10.87, 1.52], [1.11, 1.74, 7.67], [5.74, 7.41, 4.89], [9.83, 1.67, 3.77], [5.07, 10.08, 1.71], [1.86, 5.9, 2.85], [2.15, 6.62, 10.66], [0.65, 7.5, 8.18], [5.02, 7.94, 7.7], [3.69, 4.15, 9.74], [7.14, 8.59, 2.56], [10.87, 5.47, 0.82], [9.63, 2.57, 1.04], [8.49, 6.95, 0.49], [5.49, 2.49, 8.52], [1.95, 5.18, 7.93], [9.35, 10.01, 3.94], [0.38, 10.83, 5.68], [4.36, 5.67, 3.66], [1.18, 3.49, 10.36], [7.55, 2.11, 10.53], [3.57, 8.47, 3.61], [4.75, 2.77, 4.14], [2.82, 0.99, 0.81], [9.12, 10.58, 10.47], [2.12, 9.26, 1.2], [5.64, 0.41, 10.49], [4.54, 9.81, 5.82], [6.58, 4.44, 0.25], [5.22, 10.57, 8.12], [10.73, 8.41, 10.9], [1.56, 10.96, 3.2], [9.25, 4.41, 9.91], [9.88, 7.35, 2.81]]}}, "density": {"method": "The volume that VASP's r²SCAN gave after the learned potential's quench.", "known_error": "Against 31 measured amorphous metals it was 3% high on average, and its root-mean-square error in a change was 9%.", "g_per_cm3": 9.08}, "resistivity": {"method": "Calculated by the Kubo–Greenwood formula, in r²SCAN without spin, by our plane-wave PAW DFT code, at 500 eV on a shifted 3×3×3 mesh. The formula's delta function is broadened to a half-width of 0.1 eV at 1/e of its height. The conductivity is averaged over the axes. The structure is VASP's relaxed one, with no thermal motion, so the temperature enters only by the Fermi function. Spin–orbit coupling, localisation beyond the cell, and a real sample's impurities, voids and surfaces are left out.", "known_error": "It narrowly missed our bar on 93 measured amorphous metals with under 40% of Mn, Fe and Co. It was about 10% low on average, and the root-mean-square error of the logarithm was 26% (32% among films), against 53% for one constant. By a split made afterwards, the 71 that are based on transition metals give 21% against 28%, with 83% of clearly different pairs in the right order, where our bar is 85%. All ten that measure over 300 µΩ cm came out at 0.4 to 0.7 of that. Only one of the 93 held nitrogen, and none was a boride or phosphide of an early transition metal.", "cautions": ["Some of these results are doubtful; see the notes after them."], "at_300_k_microohm_cm": 143.0, "at_other_broadenings_microohm_cm": {"0.05 eV": 147.0, "0.2 eV": 137.0, "0.4 eV": 127.0}, "notes_on_the_results": {"cautions": ["In this cell, the program found no broadening at which the conductivity is level at 300 K.", "Among the checked alloys that were calculated at 100 to 200 µΩ cm, one constant did as well as this method (22%), so a small difference from another such alloy may not be real."]}}, "density_of_states": {"method": "Our sums over the same levels, in r²SCAN without spin, by our plane-wave PAW DFT code, each broadened by exp(−x²/s²) with s = 0.15 eV, and counting both spins.", "known_error": "It wasn't checked against measurements. A measured Sommerfeld coefficient is larger than the bare one, by the electrons' coupling to vibrations and spins.", "at_the_fermi_level_per_ev_and_atom": 0.55}, "run_times": ["r²SCAN ground state and Kubo–Greenwood sums in our DFT code (100 atoms): 180 s on 16 vCPUs (AMD EPYC)."]}